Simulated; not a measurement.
{"formula": "TaI4", "space_group": "P-1", "property": "electric field gradients and quadrupole couplings", "method": {"name": "r²SCAN+rVV10", "program": "dft", "known_error": "In our tests on 74 crystals, 83 quadrupole couplings of various elements lay typically 10% from the measured ones, and within 25% four times in five, though small ones can be far off."}, "notes": ["The gradients are for atoms at rest. Vzz is the tensor's principal value of largest size. A coupling is the size of eQVzz/h, for the isotope's tabulated quadrupole moment Q (Stone, IAEA, INDC(NDS)-0833, 2021). A site's number counts its element's sites in the structure's order.", "Spin–orbit coupling is left out, which can move the gradients at and beside Ta and I. In our tests it moved some heavy elements' by next to nothing, and Bi's in Bi₂Se₃ by over half."], "caution": "Some of these results are doubtful; see the notes after them.", "values": {"sites": {"Ta1": {"Vzz_1e21_V_per_m2": -23.0, "asymmetry": 0.54, "isotope": "181Ta", "quadrupole_coupling_size_MHz": 1763, "highest_NQR_line_MHz": 366}, "Ta2": {"Vzz_1e21_V_per_m2": -21.6, "asymmetry": 0.47, "isotope": "181Ta", "quadrupole_coupling_size_MHz": 1658, "highest_NQR_line_MHz": 347}, "I1": {"Vzz_1e21_V_per_m2": -30.1, "asymmetry": 0.93, "Vzz_axis": "at 89° to its shortest bond (to Ta)", "isotope": "127I", "quadrupole_coupling_size_MHz": 500, "highest_NQR_line_MHz": 134}, "I2": {"Vzz_1e21_V_per_m2": 34.3, "asymmetry": 0.8, "Vzz_axis": "towards a neighbouring Ta", "isotope": "127I", "quadrupole_coupling_size_MHz": 570, "highest_NQR_line_MHz": 156}, "I3": {"Vzz_1e21_V_per_m2": -24.4, "asymmetry": 1.0, "isotope": "127I", "quadrupole_coupling_size_MHz": 406, "highest_NQR_line_MHz": 107}, "I4": {"Vzz_1e21_V_per_m2": 21.4, "asymmetry": 0.18, "Vzz_axis": "towards a neighbouring Ta", "isotope": "127I", "quadrupole_coupling_size_MHz": 357, "highest_NQR_line_MHz": 106}, "I5": {"Vzz_1e21_V_per_m2": -33.8, "asymmetry": 0.63, "Vzz_axis": "at 88° to its shortest bond (to Ta)", "isotope": "127I", "quadrupole_coupling_size_MHz": 562, "highest_NQR_line_MHz": 158}, "I6": {"Vzz_1e21_V_per_m2": 25.5, "asymmetry": 0.06, "Vzz_axis": "towards a neighbouring Ta", "isotope": "127I", "quadrupole_coupling_size_MHz": 424, "highest_NQR_line_MHz": 127}, "I7": {"Vzz_1e21_V_per_m2": 36.2, "asymmetry": 0.75, "Vzz_axis": "towards a neighbouring Ta", "isotope": "127I", "quadrupole_coupling_size_MHz": 602, "highest_NQR_line_MHz": 166}, "I8": {"Vzz_1e21_V_per_m2": -28.5, "asymmetry": 0.79, "Vzz_axis": "at 85° to its shortest bond (to Ta)", "isotope": "127I", "quadrupole_coupling_size_MHz": 475, "highest_NQR_line_MHz": 130}}}, "structure": {"cell": {"a": 7.082, "b": 10.659, "c": 10.721, "alpha": 79.6, "beta": 90.14, "gamma": 75.43}, "sites": [["Ta", "2i", 0.1133, 0.411, 0.3351], ["Ta", "2i", 0.1869, 0.1731, 0.2211], ["I", "2i", 0.0296, 0.1798, 0.4708], ["I", "2i", 0.081, 0.9555, 0.8352], ["I", "2i", 0.1233, 0.5953, 0.8644], ["I", "2i", 0.2028, 0.6306, 0.2167], ["I", "2i", 0.2465, 0.446, 0.5783], ["I", "2i", 0.3428, 0.2073, -0.0046], ["I", "2i", 0.4271, 0.9286, 0.313], ["I", "2i", 0.4871, 0.2619, 0.3289]], "relaxed_in": "r²SCAN+rVV10", "starting_structure": "a calculated one from the Materials Project"}, "ground_state": {"method": "r²SCAN+rVV10", "program": "dft", "energy_above_hull_meV_per_atom": 10, "magnetic_order": "none"}, "notes_on_the_results": {"notes": ["By Löwdin's projections, I2's p orbital along the axis of Vzz holds 1.58 electrons, and the two across it 1.83 each on average; I5's p orbital along the axis of Vzz holds 1.87 electrons, and the two across it 1.65 each on average; I7's p orbital along the axis of Vzz holds 1.58 electrons, and the two across it 1.85 each on average. These counts move charge from anions to cations, so they compare only between sites with like neighbours, and to about 0.03 electron. In our tests such counts followed large changes of a gradient, but not always those of about 10%.", "Where the asymmetry is near 1, Vzz's sign and axis say little.", "The remaining notes are on the crystal's structure and ground state.", "In our tests on crystals of molecules, so narrow a gap in r²SCAN+rVV10 was typically 25 to 40% narrower than HSE06's."]}, "run_times": {"this_property": ["r²SCAN+rVV10 single point with electric field gradients (20 atoms, 60 k-points): 36 s on 16 vCPUs (Intel Xeon).", "r²SCAN+rVV10 single point (20 atoms, 60 k-points): 26 s on 16 vCPUs (AMD EPYC).", "Together these used 17 vCPU-minutes."]}}